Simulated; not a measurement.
{"film": "amorphous SiO₂ of low density", "guest": "Ti", "charge": "0", "method": "Plane-wave PAW DFT in our DFT code, at Γ, in fixed periodic cells with one added atom of the guest. Many starts were proposed by a learned potential, and r²SCAN found every structure here, with a cutoff of 330 eV, coarse grids and a held total spin. Energies are single points at those structures, with a free spin and the program's search for lower electronic states, in r²SCAN, r²SCAN+rVV10 and PBEsol at 570 eV, and in HSE06 and DD-PBE0 at 510 eV. (The cutoffs are smooth, and the program's warnings quote their upper ends, 10% higher.) Another method may prefer another site, spin or path than r²SCAN's. DD-PBE0 is PBE0 with 1/ε∞ of exact exchange, here 0.51. A full shell with a wide gap was tested for a magnetic state only in r²SCAN. There is no spin–orbit coupling, and no thermal or zero-point term. A cell's highest filled and lowest empty Kohn–Sham levels are given where they lie at the guest, shifted for its images, which can put them outside the gap.", "cells": "The film is modelled by 5 periodic cells, with no surface, which were chosen from 12 for a low energy and a wide gap. Each was built from chosen groups, with no dangling bond, by Wooten, Winer and Weaire's bond switching on our own rough springs, at a chosen 1.8 g/cm³, so its chemistry is assumed, and a deposited film has more defects. The learned potential PET-MAD-S 1.6 then relaxed each, with or without a brief anneal, and kept whichever of 60 or more local disturbances lowered it, and r²SCAN+rVV10 relaxed it to zero stress. This record uses 2 of them.", "check_against_measurements": "This film and charge haven't been checked. In the method's main check, which it missed, singly charged ions' barriers in SiO₂ and As₂Se₃ were about a quarter too low. Six looser comparisons were from 56% too low to 31% too high, and four disputed or doubtful measurements were missed by factors of 2 to 9.", "known_errors": "Cells' barriers scatter by a median 21% of their mean. A missed chain leaves a barrier too high, and a missed site too low. Searched twice as hard from another seed, 11 barriers under 2.8 eV moved by a mean of 7% (37% at worst). Higher ones are usually too high: 11 moved by a mean of 12% (39% at worst), mostly downwards. The RPA, at r²SCAN's structures, differed from 113 full shells' barriers by a mean of 4%, and VASP's r²SCAN from 14 barriers by 1%. In cells four times as large, 9 barriers at charge +1 moved by a mean of 1.4%, and 3 other saddles weren't found again. Real films have rarer and deeper traps, and other defects, than a few small cells do.", "film_alone": {"atoms_in_a_cell": {"Si": 36, "O": 72}, "density_g_per_cm3": 1.97, "r²SCAN_permittivity_at_Γ_as_a_median_of_three_cells": {"static": 3.31, "optical": 1.98}, "gap_at_Γ_eV": {"r²SCAN": 6.48, "r²SCAN+rVV10": 6.36, "PBEsol": 5.73, "HSE06": 7.53, "DD-PBE0": 10.99}}, "definitions": "A cell's barrier is the highest top on the lowest chain of hops found that takes the guest from its lowest site to a site at least 10 Å away, and counts from the lowest site. The search, in r²SCAN, pulled the guest from the low sites in many directions, ran elastic bands between some of them, converged the saddles that mattered, and relaxed to both sides of each. The other methods were run only at the first site and r²SCAN's one or two highest tops, so they can miss their own highest. It's that atom's own barrier, with no field and no other defect. The charge is the whole cell's, and the barrier has no correction for its images. The film's strain energy is that of its atoms as they stand, with the guest taken away, over the untouched film. Its lasting change compares the last site with the first, each emptied and relaxed. Two of the film's atoms count as bonded up to 0.33 Å over their covalent radii's sum, unless both are Si, Ge, B or P and they share two or more N, O or C neighbours. A bond is listed as broken or made only if their distance also changes by over 0.5 Å, and a metal's contacts with metals, Si or Ge aren't listed.", "this_charge's_mean_energy_over_the_stablest_at_mid-gap_eV": {"r²SCAN": 0.79, "HSE06": 1.09}, "mean_barrier_eV": {"r²SCAN": 2.65, "r²SCAN+rVV10": 2.6, "PBEsol": 2.6, "HSE06": 2.83, "DD-PBE0": 2.99}, "methods_spread_percent_of_r²SCAN's": 15, "methods_agree_on_the_cells'_order": true, "rates": {"about": "log₁₀ of the rate a second of such a move, from each method's mean barrier, with an assumed prefactor of 10¹³ a second, no field, and the film and the charge unchanged. An error of 0.2 eV is 1.5 powers of ten at 400 °C.", "100 °C": {"r²SCAN": -22.8, "r²SCAN+rVV10": -22.1, "PBEsol": -22.1, "HSE06": -25.2, "DD-PBE0": -27.4, "r²SCAN's_slowest_and_fastest_cells": [-25.5, -20.2]}, "400 °C": {"r²SCAN": -6.8, "r²SCAN+rVV10": -6.5, "PBEsol": -6.5, "HSE06": -8.2, "DD-PBE0": -9.4, "r²SCAN's_slowest_and_fastest_cells": [-8.3, -5.4]}}, "by_cell": {"cell 1": {"search": "12 paths that a learned potential proposed, 441 pulls (49 of them drawing together atoms of the film that had lost a bond) and 14 bands met 226 sites and 48 converged saddles, in 17,734 force calls, of which the last 7,447 gained little or nothing.", "barrier_eV": {"r²SCAN": 2.85, "r²SCAN+rVV10": 2.74, "PBEsol": 2.83, "HSE06": 3.16, "DD-PBE0": 3.25}, "r²SCAN": {"lowest_site": {"film's_bonds_changed": {"broken": {"Si–O": 1}}, "neighbours_Å": "O 1.88, O 2.14, O 2.24, O 2.25, O 2.30", "guest's_Bader_charge_e": 1.54, "cell's_moment_μB": 2.0, "guest's_Hirshfeld_moment_μB": 1.74, "highest_filled_level": {"over_the_film's_valence_edge_eV": 4.72, "share_on_the_guest": 0.77}, "lowest_empty_level": {"over_the_film's_valence_edge_eV": 6.27, "share_on_the_guest": 0.79}, "film's_strain_energy_eV": 7.81, "atoms_within_3.6_Å_of_the_guest_xyz": "O -0.86 -1.66 -0.20; O 1.40 0.75 -1.44; O -0.83 1.86 -0.94; O 0.95 1.91 0.70; O -0.54 0.48 2.18; Si 0.86 2.44 -0.99; Si 0.18 1.99 2.10; Si -1.12 -3.01 -0.99; Si 2.34 0.05 -2.56; Si -2.10 2.00 -1.93; Si -1.92 -0.08 2.92; O -3.10 0.00 1.81"}, "highest_top": {"distance_from_the_lowest_site_Å": 6.2, "film's_bonds_changed_since_then": {"made": {"Si–O": 1}}, "neighbours_Å": "O 2.25, O 2.26, O 2.29", "guest's_Bader_charge_e": 0.74, "cell's_moment_μB": 2.0, "guest's_Hirshfeld_moment_μB": 2.16, "lowest_empty_level": {"over_the_film's_valence_edge_eV": 6.32, "share_on_the_guest": 0.64}, "film's_strain_energy_eV": 1.28, "atoms_within_3.6_Å_of_the_guest_xyz": "O 1.91 -1.10 -0.41; O 1.70 1.28 -0.78; O -1.43 -1.68 0.62; Si 2.48 0.00 -1.47; Si -2.78 -1.44 -0.32; O -2.37 -1.35 -1.86; Si 2.67 -1.99 0.72; O -1.43 -0.82 3.00; Si -1.45 -2.21 2.19; O 2.24 -1.47 2.18; Si 1.63 2.71 -1.54; O -3.53 -0.14 0.24"}, "hops": [{"top_eV": 2.0, "top_is": "the highest point of a pull or a band, as no saddle converged", "neighbours_at_the_top_Å": "O 1.86, O 2.02, O 2.08, O 2.55", "next_site_eV": 1.17, "neighbours_there_Å": "O 1.87, O 1.90, O 2.14, O 2.47", "guest_moves_Å": 1.9, "film's_largest_move_Å": 2.4}, {"top_eV": 2.65, "top_is": "the highest point of a pull or a band, as no saddle converged", "neighbours_at_the_top_Å": "O 1.84, O 2.22, O 2.54, O 2.55, O 2.78", "next_site_eV": 0.91, "neighbours_there_Å": "O 1.85, O 2.06, O 2.07, O 2.52", "guest_moves_Å": 2.6, "film's_largest_move_Å": 1.7, "lesser_sites_passed": 3}, {"top_eV": 1.3, "neighbours_at_the_top_Å": "O 1.97, O 2.02, O 2.21, O 2.22, O 2.38", "next_site_eV": 0.51, "neighbours_there_Å": "O 1.86, O 1.86, O 2.10, O 2.15", "guest_moves_Å": 1.9, "film's_largest_move_Å": 1.9, "lesser_sites_passed": 2}, {"top_eV": 1.36, "neighbours_at_the_top_Å": "O 1.87, O 2.08, O 2.16, Si 2.46, O 2.46", "next_site_eV": 0.7, "neighbours_there_Å": "O 1.86, O 2.17, O 2.32, Si 2.52", "guest_moves_Å": 2.0, "film's_largest_move_Å": 2.7, "lesser_sites_passed": 2}, {"top_eV": 1.09, "neighbours_at_the_top_Å": "O 1.91, O 2.26, Si 2.56, O 2.70", "next_site_eV": 0.74, "neighbours_there_Å": "O 1.91, O 2.16, O 2.22, Si 2.46", "guest_moves_Å": 2.2, "film's_largest_move_Å": 0.4, "lesser_sites_passed": 1}, {"top_eV": 2.85, "neighbours_at_the_top_Å": "O 2.25, O 2.26, O 2.29", "next_site_eV": 0.43, "neighbours_there_Å": "O 1.90, O 2.32, O 2.51, Si 2.59", "guest_moves_Å": 9.0, "film's_largest_move_Å": 1.3, "lesser_sites_passed": 5}], "film's_bonds_changed_at_the_end": {"broken": {"Si–O": 1}, "made": {"Si–O": 1}}, "lasting_change_in_the_film_eV": 0.0}}, "cell 2": {"search": "15 paths that a learned potential proposed, 302 pulls (44 of them drawing together atoms of the film that had lost a bond) and 21 bands met 257 sites and 55 converged saddles, in 16,256 force calls, of which the last 4,218 gained little or nothing.", "barrier_eV": {"r²SCAN": 2.46, "r²SCAN+rVV10": 2.45, "PBEsol": 2.38, "HSE06": 2.5, "DD-PBE0": 2.73}, "r²SCAN": {"lowest_site": {"film's_bonds_changed": {"broken": {"Si–O": 1}}, "neighbours_Å": "O 1.91, O 2.37, O 2.38, Si 2.56", "guest's_Bader_charge_e": 1.38, "cell's_moment_μB": 2.0, "guest's_Hirshfeld_moment_μB": 1.76, "highest_filled_level": {"over_the_film's_valence_edge_eV": 4.73, "share_on_the_guest": 0.81}, "lowest_empty_level": {"over_the_film's_valence_edge_eV": 6.14, "share_on_the_guest": 0.66}, "film's_strain_energy_eV": 6.08, "atoms_within_3.6_Å_of_the_guest_xyz": "O 0.07 -0.64 1.80; O 2.19 -0.69 -0.61; O -0.27 2.15 -1.00; Si -1.59 -2.00 0.08; O 1.45 2.53 0.77; O -0.61 0.69 -3.03; Si 2.60 -2.07 0.25; Si 0.29 3.32 0.01; Si -0.31 2.24 -2.66; Si -0.11 -1.06 3.32; O -0.93 -3.22 1.03; O 1.48 -3.18 0.01; Si 3.40 0.37 -1.03"}, "highest_top": {"distance_from_the_lowest_site_Å": 8.8, "film's_bonds_changed_since_then": {"made": {"Si–O": 1}}, "neighbours_Å": "O 2.36, O 2.46, Si 2.53, O 2.59, O 2.75", "guest's_Bader_charge_e": 1.1, "cell's_moment_μB": 2.0, "guest's_Hirshfeld_moment_μB": 1.95, "highest_filled_level": {"over_the_film's_valence_edge_eV": 4.04, "share_on_the_guest": 0.3}, "lowest_empty_level": {"over_the_film's_valence_edge_eV": 5.52, "share_on_the_guest": 0.83}, "film's_strain_energy_eV": 3.58, "atoms_within_3.6_Å_of_the_guest_xyz": "O 1.90 -1.21 -0.68; O -2.18 -1.13 -0.12; Si -0.47 1.73 1.78; O -0.33 -1.94 -1.69; O 1.00 2.34 1.04; O -1.83 0.76 2.26; Si -1.95 -1.72 -1.65; Si 1.27 -2.13 -1.95"}, "hops": [{"top_eV": 2.18, "top_is": "the highest point of a pull or a band, as no saddle converged", "neighbours_at_the_top_Å": "O 2.47, O 2.48", "next_site_eV": 0.39, "neighbours_there_Å": "O 1.85, O 2.34, O 2.37, Si 2.53", "guest_moves_Å": 7.5, "film's_largest_move_Å": 1.2, "lesser_sites_passed": 8}, {"top_eV": 2.41, "neighbours_at_the_top_Å": "O 2.17, O 2.29, Si 2.30, O 2.34, O 2.57", "next_site_eV": 0.52, "neighbours_there_Å": "O 1.86, O 2.32, O 2.45, Si 2.54", "guest_moves_Å": 1.8, "film's_largest_move_Å": 1.1, "lesser_sites_passed": 1}, {"top_eV": 2.29, "neighbours_at_the_top_Å": "O 2.16, O 2.17, O 2.58, O 2.59", "next_site_eV": 0.69, "neighbours_there_Å": "O 1.87, O 2.44, O 2.50, Si 2.57", "guest_moves_Å": 1.0, "film's_largest_move_Å": 1.2, "lesser_sites_passed": 1}, {"top_eV": 2.46, "neighbours_at_the_top_Å": "O 2.36, O 2.46, Si 2.53, O 2.59, O 2.75", "next_site_eV": 1.52, "neighbours_there_Å": "O 2.00, O 2.40, O 2.48, Si 2.51", "guest_moves_Å": 1.9, "film's_largest_move_Å": 0.9, "lesser_sites_passed": 1}, {"top_eV": 2.3, "neighbours_at_the_top_Å": "O 2.19, O 2.26, O 2.35, O 2.49", "next_site_eV": 0.27, "neighbours_there_Å": "O 1.95, O 2.25, O 2.41, Si 2.59, O 2.83", "guest_moves_Å": 1.2, "film's_largest_move_Å": 1.4}, {"top_eV": 2.24, "neighbours_at_the_top_Å": "O 1.97, O 2.27, O 2.36, O 2.37, O 2.44, O 2.45", "next_site_eV": 0.24, "neighbours_there_Å": "O 1.86, O 2.02, O 2.15, O 2.36", "guest_moves_Å": 3.1, "film's_largest_move_Å": 2.9, "lesser_sites_passed": 5}], "film's_bonds_changed_at_the_end": {"broken": {"Si–O": 1}, "made": {"Si–O": 1}}, "lasting_change_in_the_film_eV": 0.0}}}, "doubts": ["Some of these results are doubtful; see the notes after them."], "notes_on_the_results": {"doubts": ["At the highest top in cell 2, the program questions the state or energy in DD-PBE0 (changed_orbitals)."]}, "run_times": ["further relaxations at one charge, in r²SCAN at the searches' cutoff, in our DFT code, 2 runs (109 atoms): 174 to 177 s each on one H100.", "a stretch of the search for hops, in r²SCAN at the searches' cutoff, in our DFT code, 5 runs (109 atoms): 240 to 4,226 s each on one H100.", "searches for saddles and their ends with a learned potential, and not DFT, 4 runs (109 atoms): 216 to 564 s each on one shared H100.", "saddles from proposed paths, in r²SCAN at the searches' cutoff, in our DFT code, 2 runs (109 atoms): 893 to 966 s each on one H100.", "single points in r²SCAN, with the search for lower states, in our DFT code, 6 runs (108 to 109 atoms): 316 to 1,147 s each on 8 vCPUs (AMD EPYC 9755).", "single points in r²SCAN, then r²SCAN+rVV10, then PBEsol, with the search for lower states, in our DFT code, 6 runs (109 atoms): 279 to 864 s each on 8 vCPUs (AMD EPYC 9755).", "single points in HSE06, then DD-PBE0, with the search for lower states, in our DFT code, 6 runs (109 atoms): 37 to 75 s each on one H100.", "relaxations of the film with the guest taken out, in r²SCAN at the searches' cutoff, in our DFT code, 2 runs (108 atoms): 262 to 296 s each on 4 vCPUs (AMD EPYC 9755).", "bands that could complete a lower chain, in r²SCAN at the searches' cutoff, in our DFT code (109 atoms): 142 s on one H100."]}